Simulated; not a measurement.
{"material": "amorphous SiO₂/largely crystalline HfO₂ with an oxide layer of 75% La and 25% Zr", "family": "dipole layers between amorphous silica and largely crystalline hafnia", "design": {"dopant": "La", "codopant": "Zr", "share": 25}, "added_cations_1e14_per_cm2": {"La": 5.44, "Zr": 1.81}, "method": "Learned potentials made this structure. NEP89 quenched the two films, and PET-MAD relaxed them, and then, with every mass set to 25 u, melted the middle of the stack at 5000 K, held it at 3200 K for 4.5 ps, cooled it to 1400 K in 9 ps and then to 100 K, and relaxed it. r²SCAN at 500 eV (PAW, Γ point, dipole correction) then relaxed it for up to 12 steps, towards 0.12 eV/Å. Atoms tagged 0 stayed where the potentials put them, and those tagged 2 moved as one body. The undoped stacks' and crystalline oxides' values were calculated beforehand in the DFT code, with the same PAW files. A threshold shift is the vacuum step of a blank, which is the same stack with a layer of HfO₂, less this stack's.", "check_against_measurements": "This method missed its check: for six elements, differences between mean shifts were 0.32 V off, where 0.25 was allowed and predicting no change gives 0.44. That supports a large change's direction, and not its size. The other quantities are unchecked. No measured shift was compared for Zr.", "limits": "There is no silicon channel, gate metal or fixed charge, and the layer was put at the interface by hand. The potentials have no explicit long-range electrostatics. PET-MAD's energies favour large dipoles more than r²SCAN's do, so it probably exaggerates differences between layers. The slab's free faces can set its gap. The melt's height is fixed by an assumed volume for each oxide, which the added thickness mostly repeats.", "note": "This is one small glass. Its step scatters from glass to glass by 0.6 to 1.2 V, depending on the layer, so only the mean of many is a prediction. A state's shares are as the DFT code divides it among the atoms, and another division would give other shares.", "zero_of_the_shifts": "The blank only adds HfO₂ to HfO₂, which should shift nothing, yet its vacuum step lies 0.26 ± 0.05 V from that of the stack with no layer, for an unknown cause. So the zero of these shifts is unsure by about that much, and those from the blank were mostly more negative than the measured ones.", "threshold_shift_of_all_cells_V": {"mean": -0.582, "standard_error": 0.071, "cells": 128, "mean_from_the_stack_with_no_layer": -0.317}, "r2SCAN": {"vacuum_step_hafnia_less_silica_eV": -1.466, "slab_gap_eV": 4.189, "highest_filled_state_shares": {"O": 0.92, "Si": 0.01, "Hf": 0.01, "La": 0.05, "Zr": 0.0}, "lowest_empty_state_shares": {"O": 0.41, "Si": 0.0, "Hf": 0.52, "La": 0.07, "Zr": 0.0}, "threshold_shift_V": -0.214, "largest_force_left_eV_per_angstrom": 0.095, "dopants": {"La": {"effective_coordination_number": 5.31, "oxygen_bond_angstrom": 2.435, "share_of_its_oxygens_on_Si": 0.38, "share_of_its_oxygens_on_Hf": 0.62}, "Zr": {"effective_coordination_number": 5.03, "oxygen_bond_angstrom": 2.072, "share_of_its_oxygens_on_Si": 0.6, "share_of_its_oxygens_on_Hf": 0.1}}, "Si_O_Si_bridges": 39, "oxygens_on_one_Si": 18, "O_O_bonds": 0}, "structure_from_the_learned_potentials": {"cell_angstrom": [10.5, 10.5, 30.0], "elements": "O O Si O O Si O Si Si O O O Si O O O O O O O O O O Si O O O O O Si Si O Si Si O O O O Si O O O O Si Si O Si Si Si O O Si Si O Si O O O Si O O O Si O Si O O Si O O O Si O O Hf O O O Hf O Hf O O O O O O Hf O O Hf O O O O O Hf O Hf O Hf O Hf O Hf Hf O Hf Hf Hf O Hf O O Hf O O Hf O Hf O Hf O O O O O O O O Hf Hf O Hf O O O O Hf O Hf O O O La O La O O O La La O O O O O La La Zr O O O O Zr", "tags": "101110010000011110111100011001100101111000100010100000101101001000011010121221211211122112111121122211222212222121212122112212211112111222211212111111111111111111111", "positions_angstrom": [[4.248, 4.346, 17.726], [4.267, 9.809, 8.994], [4.431, 1.441, 11.108], [2.102, 3.885, 16.063], [4.373, 0.157, 12.138], [1.011, 0.326, 6.946], [6.202, 9.382, 7.073], [8.535, 0.376, 12.289], [4.406, 6.244, 7.415], [1.91, 1.123, 5.845], [3.037, 5.492, 7.806], [6.726, 3.792, 5.386], [10.164, 8.204, 6.834], [1.219, 6.541, 10.041], [10.049, 0.566, 12.794], [9.791, 9.215, 14.906], [1.76, 2.028, 14.133], [7.624, 4.59, 7.804], [2.54, 9.286, 10.752], [7.013, 7.589, 11.808], [5.866, 1.485, 10.332], [3.143, 1.276, 10.133], [8.337, 10.475, 8.064], [10.288, 6.881, 9.375], [7.386, 8.302, 9.112], [1.661, 3.953, 9.47], [7.575, 10.354, 13.469], [5.408, 3.419, 7.667], [9.9, 5.67, 8.369], [3.363, 9.281, 12.191], [9.407, 1.436, 17.069], [10.489, 1.35, 7.652], [3.357, 1.663, 6.372], [1.525, 5.051, 10.652], [8.288, 2.269, 6.732], [0.368, 4.834, 11.738], [6.067, 3.477, 16.005], [2.805, 4.378, 13.764], [7.919, 8.258, 10.668], [9.252, 4.658, 5.882], [2.946, 2.609, 7.653], [0.332, 9.541, 6.22], [7.948, 1.856, 11.805], [2.288, 4.052, 7.981], [7.985, 3.82, 6.413], [8.599, 2.178, 9.368], [7.302, 2.316, 10.399], [4.647, 9.438, 7.452], [2.828, 10.289, 9.509], [0.233, 6.815, 6.199], [1.908, 10.267, 8.171], [6.268, 4.406, 8.657], [8.918, 1.454, 7.97], [4.84, 5.424, 6.049], [5.154, 3.036, 17.278], [10.433, 8.205, 8.448], [4.313, 8.047, 12.597], [6.685, 3.826, 10.114], [7.622, 9.087, 7.727], [9.254, 7.217, 10.614], [4.16, 0.255, 6.599], [5.475, 5.844, 8.624], [1.506, 3.573, 14.584], [4.175, 7.852, 7.205], [10.364, 5.351, 6.837], [8.543, 8.26, 6.674], [1.026, 4.237, 6.98], [3.782, 4.306, 12.444], [5.174, 5.054, 12.695], [4.233, 2.712, 5.455], [8.43, 9.756, 11.077], [5.255, 3.833, 6.071], [8.196, 3.997, 20.267], [6.802, 0.777, 24.554], [2.098, 2.499, 20.612], [6.805, 4.276, 24.564], [1.551, 0.774, 24.555], [1.16, 2.757, 18.939], [2.846, 9.517, 24.186], [4.191, 9.236, 19.138], [6.627, 2.516, 20.417], [9.572, 2.524, 22.795], [0.353, 4.124, 20.975], [2.648, 10.265, 15.779], [0.243, 1.19, 20.957], [9.244, 7.776, 24.607], [6.85, 6.023, 22.602], [7.824, 7.422, 17.924], [2.693, 0.667, 20.095], [6.847, 9.526, 22.597], [4.372, 5.675, 19.381], [6.39, 6.06, 18.798], [0.846, 6.045, 18.599], [1.438, 8.977, 18.505], [6.851, 2.533, 22.6], [4.677, 6.59, 15.058], [9.724, 2.628, 19.719], [1.599, 6.02, 22.602], [2.849, 2.52, 24.188], [6.803, 7.778, 24.556], [2.389, 9.045, 20.198], [5.607, 10.126, 15.245], [8.098, 9.523, 24.181], [4.319, 9.519, 22.795], [0.185, 0.774, 23.081], [8.099, 2.522, 24.185], [5.718, 7.555, 20.986], [8.099, 6.023, 24.188], [2.848, 6.018, 24.19], [0.184, 7.773, 23.082], [3.992, 7.77, 24.613], [5.803, 6.772, 13.294], [3.997, 4.269, 24.614], [10.026, 0.787, 18.419], [5.433, 7.771, 23.085], [9.409, 8.653, 17.743], [4.321, 6.021, 22.802], [5.767, 9.421, 20.266], [1.55, 7.77, 24.558], [0.188, 4.274, 23.085], [5.628, 4.424, 20.879], [1.377, 5.896, 20.46], [9.243, 0.771, 24.606], [9.57, 9.524, 22.789], [6.88, 8.104, 16.294], [3.991, 0.765, 24.608], [1.601, 2.53, 22.601], [8.583, 7.13, 19.909], [2.942, 4.437, 20.275], [5.988, 2.605, 18.584], [7.336, 5.807, 20.592], [5.438, 4.273, 23.089], [3.762, 6.722, 17.74], [3.284, 5.565, 16.151], [5.551, 0.829, 20.98], [4.324, 2.523, 22.801], [1.597, 9.521, 22.599], [9.247, 4.272, 24.608], [5.433, 0.771, 23.083], [7.722, 5.921, 13.968], [0.431, 7.371, 17.288], [1.554, 4.273, 24.563], [0.117, 1.291, 15.999], [9.571, 6.023, 22.798], [9.397, 9.616, 19.922], [8.063, 0.826, 16.44], [9.821, 6.196, 13.143], [1.764, 6.865, 15.881], [9.128, 6.228, 16.867], [0.026, 4.288, 14.437], [2.01, 0.974, 17.628], [8.221, 4.342, 15.791], [0.635, 7.862, 20.933], [4.144, 1.84, 16.85], [7.146, 9.209, 18.965], [3.072, 7.063, 20.289], [9.119, 2.961, 17.612], [4.178, 1.209, 14.581], [4.4, 8.673, 16.524], [7.746, 9.717, 15.34], [8.2, 1.347, 20.181], [2.232, 9.646, 13.279], [4.186, 2.726, 12.117], [3.029, 5.071, 11.262], [0.74, 0.068, 14.33]]}, "structure_after_r2SCAN": {"cell_angstrom": [10.5, 10.5, 30.0], "elements": "O O Si O O Si O Si Si O O O Si O O O O O O O O O O Si O O O O O Si Si O Si Si O O O O Si O O O O Si Si O Si Si Si O O Si Si O Si O O O Si O O O Si O Si O O Si O O O Si O O Hf O O O Hf O Hf O O O O O O Hf O O Hf O O O O O Hf O Hf O Hf O Hf O Hf Hf O Hf Hf Hf O Hf O O Hf O O Hf O Hf O Hf O O O O O O O O Hf Hf O Hf O O O O Hf O Hf O O O La O La O O O La La O O O O O La La Zr O O O O Zr", "tags": "101110010000011110111100011001100101111000100010100000101101001000011010121221211211122112111121122211222212222121212122112212211112111222211212111111111111111111111", "positions_angstrom": [[4.457, 4.466, 17.594], [4.267, 9.809, 8.994], [4.406, 1.453, 11.129], [2.244, 3.888, 16.015], [4.266, 0.212, 12.207], [1.011, 0.326, 6.946], [6.202, 9.382, 7.073], [8.616, 0.408, 12.234], [4.406, 6.244, 7.415], [1.91, 1.123, 5.845], [3.037, 5.492, 7.806], [6.726, 3.792, 5.386], [10.164, 8.204, 6.834], [1.225, 6.539, 10.024], [10.13, 0.63, 12.707], [9.878, 9.371, 14.916], [1.831, 2.124, 14.009], [7.624, 4.59, 7.804], [2.542, 9.288, 10.739], [7.043, 7.679, 11.791], [5.86, 1.457, 10.374], [3.145, 1.283, 10.124], [8.337, 10.475, 8.064], [10.288, 6.881, 9.375], [7.386, 8.302, 9.112], [1.675, 3.94, 9.47], [7.667, 10.359, 13.406], [5.408, 3.419, 7.667], [9.9, 5.67, 8.369], [3.331, 9.273, 12.202], [9.535, 1.578, 17.024], [10.489, 1.35, 7.652], [3.357, 1.663, 6.372], [1.547, 5.053, 10.636], [8.288, 2.269, 6.732], [0.4, 4.823, 11.719], [6.174, 3.465, 15.861], [2.893, 4.476, 13.741], [7.954, 8.311, 10.65], [9.252, 4.658, 5.882], [2.946, 2.609, 7.653], [0.332, 9.541, 6.22], [7.967, 1.877, 11.79], [2.288, 4.052, 7.981], [7.985, 3.82, 6.413], [8.599, 2.178, 9.368], [7.293, 2.306, 10.393], [4.647, 9.438, 7.452], [2.829, 10.294, 9.509], [0.233, 6.815, 6.199], [1.908, 10.267, 8.171], [6.268, 4.406, 8.657], [8.918, 1.454, 7.97], [4.84, 5.424, 6.049], [5.342, 3.124, 17.219], [10.433, 8.205, 8.448], [4.353, 8.088, 12.568], [6.675, 3.814, 10.109], [7.622, 9.087, 7.727], [9.262, 7.236, 10.604], [4.16, 0.255, 6.599], [5.475, 5.844, 8.624], [1.589, 3.636, 14.541], [4.175, 7.852, 7.205], [10.364, 5.351, 6.837], [8.543, 8.26, 6.674], [1.026, 4.237, 6.98], [3.838, 4.371, 12.4], [5.24, 5.104, 12.635], [4.233, 2.712, 5.455], [8.5, 9.807, 11.003], [5.255, 3.833, 6.071], [8.424, 4.241, 20.179], [7.096, 1.013, 24.499], [2.316, 2.628, 20.527], [7.099, 4.512, 24.509], [1.845, 1.011, 24.5], [1.376, 2.945, 18.867], [3.141, 9.753, 24.131], [4.455, 9.379, 19.003], [6.866, 2.748, 20.366], [9.866, 2.761, 22.74], [0.594, 4.331, 20.915], [2.794, 10.474, 15.598], [0.51, 1.437, 20.9], [9.538, 8.013, 24.552], [7.144, 6.259, 22.548], [8.0, 7.66, 17.905], [2.886, 0.8, 19.948], [7.141, 9.762, 22.542], [4.561, 5.794, 19.235], [6.571, 6.278, 18.729], [0.992, 6.22, 18.567], [1.734, 9.111, 18.29], [7.145, 2.769, 22.546], [4.777, 6.676, 15.004], [9.942, 2.868, 19.655], [1.893, 6.257, 22.548], [3.143, 2.756, 24.133], [7.097, 8.014, 24.501], [2.626, 9.182, 20.005], [5.722, 10.297, 15.216], [8.392, 9.759, 24.126], [4.613, 9.755, 22.74], [0.479, 1.01, 23.026], [8.394, 2.759, 24.13], [5.997, 7.825, 20.949], [8.393, 6.26, 24.133], [3.142, 6.254, 24.135], [0.478, 8.009, 23.027], [4.286, 8.007, 24.558], [5.869, 6.818, 13.26], [4.291, 4.505, 24.56], [10.202, 0.968, 18.374], [5.727, 8.007, 23.03], [9.621, 8.829, 17.742], [4.616, 6.257, 22.747], [5.966, 9.664, 20.195], [1.845, 8.006, 24.503], [0.482, 4.51, 23.03], [5.857, 4.633, 20.827], [1.62, 6.083, 20.398], [9.538, 1.007, 24.551], [9.864, 9.761, 22.734], [6.99, 8.286, 16.303], [4.286, 1.002, 24.553], [1.896, 2.766, 22.546], [8.779, 7.348, 19.877], [3.155, 4.595, 20.172], [6.251, 2.834, 18.513], [7.526, 6.033, 20.531], [5.732, 4.509, 23.034], [3.85, 6.814, 17.622], [3.377, 5.638, 16.056], [5.782, 1.074, 20.916], [4.618, 2.759, 22.746], [1.891, 9.758, 22.544], [9.541, 4.508, 24.554], [5.727, 1.007, 23.028], [7.782, 6.009, 13.948], [0.575, 7.503, 17.214], [1.848, 4.509, 24.508], [0.212, 1.425, 15.922], [9.866, 6.26, 22.744], [9.598, 9.827, 19.925], [8.168, 0.979, 16.435], [9.903, 6.258, 13.095], [1.846, 6.919, 15.78], [9.258, 6.42, 16.834], [0.12, 4.383, 14.454], [2.124, 1.167, 17.492], [8.322, 4.502, 15.82], [0.908, 8.093, 20.842], [4.329, 1.901, 16.917], [7.387, 9.458, 18.956], [3.327, 7.214, 20.155], [9.286, 3.12, 17.556], [4.376, 1.445, 14.583], [4.462, 8.815, 16.448], [7.832, 9.876, 15.319], [8.445, 1.589, 20.171], [2.111, 9.448, 13.231], [4.22, 2.786, 12.082], [3.062, 5.109, 11.22], [0.831, 0.146, 14.255]]}, "run_times": ["melt and quench of 2 cells with the learned potential PET-MAD, 64 runs (165 atoms): 2,070 to 5,464 s each on 4 vCPUs (AMD EPYC, Intel Xeon).", "r²SCAN relaxation, 128 runs (165 atoms): 116 to 907 s each on 16 vCPUs (AMD EPYC, Intel Xeon).", "HSE06 single point, 4 runs (165 atoms): 551 to 879 s each on 16 vCPUs (AMD EPYC, Intel Xeon)."]}